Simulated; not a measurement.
{"formula": "C12H10Cl3N2Sb", "space_group": "P-1", "property": "surface energy and band edges", "of": {"face": "(1 -1 1)", "termination": "H (out of CH2), with HCl at 0.16 Å, H at 0.61 Å, H at 0.71 Å, half a plane of C4H2 at 1.00 Å, C2Cl at 1.56 Å, CH (out of CH2) at 1.97 Å and C at 2.11 Å beneath it as cut"}, "method": {"name": "r²SCAN+rVV10 on a slab, with HSE06 for the band edges that are marked so", "program": "dft", "known_error": "In our tests on ten faces, ionisation energies were on average 0.4 eV off in HSE06 and 0.8 in r²SCAN, and up to 1.1 and 1.7 too low (MgO), and seven faces' affinities 0.3 and 0.4 eV off on average, and up to 0.9 and 1.2; the surface energy is untested."}, "notes": ["Layers, chains or molecules can stay where the learned potential left them, with forces under the limit, so the outer atoms' moves are unsure.", "The cut isn't flat, but goes round some atoms.", "The cut breaks only long contacts, 3.0 H–Cl (2.58 to 2.62 Å) per nm², for the two new faces together.", "The slab is bare and stoichiometric. A learned potential (PET-OMat) chose its cut and starting positions, from which r²SCAN+rVV10 relaxed it, with its middle held. A reconstruction may have been missed.", "The values leave out spin–orbit coupling.", "The remaining notes are on the crystal's structure and ground state.", "The gap in r²SCAN+rVV10 is typically 20 to 30% too narrow, by our tests."], "caution": "Some of these results are doubtful; see the notes after them.", "values": {"surface_energy_J_per_m2": 0.17, "ionisation_energy_eV": 5.57, "electron_affinity_eV": 3.62, "ionisation_energy_hse06_eV": 5.98, "electron_affinity_hse06_eV": 3.3, "gap_at_face_eV": 1.95, "tensile_surface_stress_averaged_over_directions_N_per_m": 0.0, "outer_atoms_move_out_from_slab_middle_A": {"H": -0.36}}, "structure": {"cell": {"a": 8.879, "b": 8.995, "c": 9.318, "alpha": 79.52, "beta": 68.19, "gamma": 75.48}, "sites": [["N", "2i", 0.0794, 0.1264, 0.2121], ["N", "2i", 0.2666, 0.2389, 0.7236], ["H", "2i", 0.0843, 0.6936, 0.8553], ["H", "2i", 0.074, 0.506, 0.1293], ["H", "2i", 0.1635, 0.4065, 0.5852], ["H", "2i", 0.2548, 0.9595, 0.2775], ["H", "2i", 0.3139, 0.6025, 0.5921], ["H", "2i", 0.3081, 0.5733, 0.1482], ["H", "2i", 0.3802, 0.085, 0.864], ["H", "2i", 0.4248, 0.1412, 0.2705], ["H", "2i", 0.455, 0.737, 0.1216], ["H", "2i", 0.4922, 0.6796, 0.685], ["C", "2i", 0.0294, 0.2763, 0.1711], ["C", "2i", 0.1178, 0.3857, 0.1628], ["C", "2i", 0.2202, 0.0814, 0.2444], ["C", "2i", 0.249, 0.3803, 0.6487], ["C", "2i", 0.2625, 0.3418, 0.201], ["C", "2i", 0.3138, 0.1843, 0.2408], ["C", "2i", 0.3335, 0.4884, 0.6528], ["C", "2i", 0.3495, 0.4591, 0.1993], ["C", "2i", 0.3719, 0.2004, 0.8034], ["C", "2i", 0.4434, 0.4504, 0.7358], ["C", "2i", 0.4627, 0.3007, 0.8114], ["C", "2i", 0.47, 0.434, 0.2608], ["Sb", "2i", 0.0799, 0.0542, 0.7772], ["Cl", "2i", 0.0406, 0.773, 0.4033], ["Cl", "2i", 0.2371, 0.8237, 0.9796], ["Cl", "2i", 0.3023, 0.9173, 0.5708]], "relaxed_in": "r²SCAN+rVV10", "starting_structure": "a measured one from the Crystallography Open Database", "slab": {"atoms": 280, "thickness_A": 24.8, "surface_cell": {"a": 10.21, "b": 14.13, "gamma": 68.5}}}, "ground_state": {"method": "r²SCAN+rVV10", "program": "dft", "energy_above_hull_meV_per_atom": 225, "magnetic_order": "none"}, "notes_on_the_results": {"notes": ["Relaxing moves H atoms by up to 1.1 Å, so the values are of a face that has rearranged, and may no longer end as it was cut."]}, "run_times": {"this_property": ["The learned potential PET-OMat, first guess at the structure, which DFT may not use (56 atoms): 19 s on 4 vCPUs (Intel Xeon).", "The learned potential PET-OMat, screening and relaxations of candidate slabs, 6 runs: from 9 s (at most 128 atoms) to 17 min (at most 200 atoms, 1 face) on 16 vCPUs (AMD EPYC), summing to 52 min.", "r²SCAN+rVV10 relaxation in a fixed cell, 8 runs (4 k-points, cell with vacuum): from 56 s (112 atoms, 11 steps) to 6.7 min (280 atoms, 21 steps) on 16 vCPUs, summing to 20 min.", "r²SCAN+rVV10 single point, 15 runs: from 9 s (56 atoms, 20 k-points) to 2.1 min (168 atoms, 6 k-points, cell with vacuum) on 16 vCPUs, summing to 10 min.", "r²SCAN+rVV10 single point with band energies, 6 runs: from 8 s (56 atoms, 12 k-points, bands at 1 k-point) to 3.1 min (280 atoms, 4 k-points, bands at 14 k-points, cell with vacuum) on 16 vCPUs (AMD EPYC), summing to 8.3 min.", "HSE06 single point with band energies (56 atoms, 18 k-points, bands at 2 k-points): 25 s on 32 vCPUs (AMD EPYC).", "HSE06 single point, 4 runs (cell with vacuum): from 86 s to 2.1 min (both of those: 112 atoms, 4 k-points) on 16 vCPUs (AMD EPYC), summing to 7.3 min.", "Together these used 26 vCPU-hours.", "These runs were for 4 cuts of its faces together."]}}